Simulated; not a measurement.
{"material": "Ag(001) on RuSi(110) (caesium chloride structure)", "family": "metal films on silicides and a germanide", "design": {"metal": "Ag(001)", "substrate": "RuSi(110)"}, "interface": "Ag(001) on RuSi(110) (caesium chloride structure)", "metal_structure": "fcc", "model": "A clean film on a clean face, at 0 K. It is strained to a common cell with at least six of its atoms to a layer, and never to a smaller one or a multiple of that, even where the two lattices match, so it usually meets the face at many different sites. The work of adhesion is the work to part them, or twice the metal's surface energy if that is less. The contact angle follows from it by the Young–Dupré equation.", "method": "r²SCAN+rVV10 with PAW at 450 eV, in the DFT code. The learned potential PET-MAD searched for the face's reconstruction and the film's placing, and DFT relaxed the lowest that it found, with the ceramic's lower half held and the film's outer layers rigid. There is no dipole correction. Each material's crystal and surface energy, and an insulator's band edges, were calculated once beforehand, and aren't among this design's timed runs.", "check_against_measurements": {"summary": "No measurement of wetting was found for these crystals, so the values are unchecked. On insulating oxides and halides, the same method's changes were 0.73 J/m² off, against 0.84 for predicting none.", "properties": {}}, "caution": "Some of these results are doubtful; see the notes after them.", "work_of_adhesion_J_per_m2": 2.36, "work_to_part_J_per_m2": 2.36, "work_to_part_before_sides_relax_J_per_m2": 2.48, "work_to_part_by_PET_MAD_J_per_m2": 1.94, "given_back_as_sides_relax_J_per_m2": {"film": 0.09, "ceramic": 0.03}, "contact_angle_degrees": 35, "metal_surface_energy_J_per_m2": 1.29, "ceramic_surface_energy_mean_of_both_faces_J_per_m2": 2.08, "first_layer_above_highest_ceramic_atom_angstrom": 2.28, "first_layer_to_nearest_ceramic_atom": {"Ag–Si": {"least_angstrom": 2.6, "mean_angstrom": 2.74, "film_atoms": 9, "film_atoms_near_the_least": 8, "near_means_within_angstrom": 0.35}, "Ag–Ru": {"least_angstrom": 2.75, "mean_angstrom": 2.87, "film_atoms": 9, "film_atoms_near_the_least": 9, "near_means_within_angstrom": 0.35}}, "in_the_top_angstrom_of_a_cell_of_the_bare_face": "1 Si and 1 Ru", "area_angstrom2": 71.8, "film_principal_strains": [0.0092, -0.0486], "angle_as_laid_between_film_shortest_in_plane_bond_and_face_shortest_repeat_degrees": 19.5, "k_mesh": [3, 3, 1], "crystals": ["RuSi is indexed in Pm-3m, with a = 2.908 Å, as DFT relaxed it. It started from the Materials Project's entry mp-381, which PET-MAD relaxed first."], "structure_relaxed_by_PET_MAD": {"cell_angstrom": [[-8.225, 2.908, 0.0], [0.0, -8.724, 0.0], [0.0, 0.0, 26.018]], "elements": ["Si", "Si", "Si", "Si", "Si", "Si", "Ru", "Ru", "Ru", "Ru", "Ru", "Ru", "Si", "Si", "Si", "Si", "Si", "Si", "Ru", "Ru", "Ru", "Ru", "Ru", "Ru", "Si", "Si", "Si", "Si", "Si", "Si", "Ru", "Ru", "Ru", "Ru", "Ru", "Ru", "Si", "Si", "Si", "Si", "Si", "Si", "Ru", "Ru", "Ru", "Ru", "Ru", "Ru", "Ag", "Ag", "Ag", "Ag", "Ag", "Ag", "Ag", "Ag", "Ag", "Ag", "Ag", "Ag", "Ag", "Ag", "Ag", "Ag", "Ag", "Ag", "Ag", "Ag", "Ag", "Ag", "Ag", "Ag", "Ag", "Ag", "Ag", "Ag", "Ag", "Ag", "Ag", "Ag", "Ag", "Ag", "Ag", "Ag"], "positions_angstrom": [[-2.054, -4.359, 5.5], [-6.166, -4.359, 5.5], [-2.054, -1.45, 5.5], [-6.166, -1.45, 5.5], [-2.054, -7.267, 5.5], [-6.166, 1.458, 5.5], [-8.225, -2.909, 5.63], [-4.112, -5.818, 5.63], [-8.225, -0.001, 5.63], [-4.112, -2.909, 5.63], [-8.225, 2.907, 5.63], [-4.112, -0.001, 5.63], [0.0, -4.362, 7.602], [-4.113, -4.362, 7.602], [0.0, -1.454, 7.602], [-4.113, -1.454, 7.602], [0.0, -7.27, 7.602], [-4.113, 1.454, 7.602], [-2.056, -5.816, 7.602], [-6.169, -5.816, 7.602], [-2.056, -2.908, 7.602], [-6.169, -2.908, 7.602], [-2.056, 0.0, 7.602], [-6.169, -0.0, 7.602], [-2.061, -4.381, 9.696], [-6.173, -4.347, 9.694], [-2.061, -1.478, 9.693], [-6.17, -1.426, 9.69], [-2.056, -7.289, 9.695], [-6.167, 1.475, 9.695], [-0.005, -5.816, 9.61], [-4.114, -5.816, 9.633], [-0.002, -2.906, 9.617], [-4.118, -2.904, 9.636], [0.002, -0.001, 9.615], [-4.111, -0.001, 9.64], [-8.23, -1.431, 11.685], [-4.138, -4.35, 11.708], [-8.226, 1.443, 11.703], [-4.122, -1.446, 11.767], [-8.225, -4.37, 11.71], [-4.084, -7.284, 11.727], [-2.04, -5.871, 11.651], [-6.181, -5.762, 11.658], [-2.043, -2.959, 11.656], [-6.204, -2.843, 11.643], [-2.024, -0.058, 11.652], [-6.19, 0.058, 11.659], [-5.782, -4.101, 14.06], [-5.612, -1.221, 14.11], [-5.196, -7.035, 14.073], [-2.963, -4.59, 14.023], [-2.745, -1.674, 14.099], [-2.361, -7.542, 14.12], [-0.151, -5.735, 13.92], [-8.29, 0.002, 14.008], [-7.997, -5.908, 13.985], [-8.369, -4.306, 16.33], [-7.239, -1.824, 16.317], [-6.712, 0.852, 16.269], [-5.625, -5.358, 16.424], [-4.453, -2.811, 16.236], [-3.936, -0.054, 16.233], [-2.906, -6.177, 16.399], [-1.689, -3.694, 16.291], [-1.161, -1.014, 16.312], [-6.512, -3.519, 18.48], [-5.598, -0.934, 18.48], [-4.684, -7.073, 18.48], [-3.77, -4.488, 18.48], [-2.856, -1.903, 18.48], [-1.943, -8.043, 18.48], [-1.029, -5.458, 18.48], [-8.34, 0.035, 18.48], [-7.426, -6.104, 18.48], [-8.34, -4.327, 20.518], [-7.426, -1.742, 20.518], [-6.512, 0.843, 20.518], [-5.598, -5.296, 20.518], [-4.684, -2.711, 20.518], [-3.77, -0.126, 20.518], [-2.857, -6.266, 20.518], [-1.943, -3.68, 20.518], [-1.029, -1.096, 20.518]]}, "structure_relaxed_by_DFT": {"cell_angstrom": [[-8.225, 2.908, 0.0], [0.0, -8.724, 0.0], [0.0, 0.0, 26.018]], "elements": ["Si", "Si", "Si", "Si", "Si", "Si", "Ru", "Ru", "Ru", "Ru", "Ru", "Ru", "Si", "Si", "Si", "Si", "Si", "Si", "Ru", "Ru", "Ru", "Ru", "Ru", "Ru", "Si", "Si", "Si", "Si", "Si", "Si", "Ru", "Ru", "Ru", "Ru", "Ru", "Ru", "Si", "Si", "Si", "Si", "Si", "Si", "Ru", "Ru", "Ru", "Ru", "Ru", "Ru", "Ag", "Ag", "Ag", "Ag", "Ag", "Ag", "Ag", "Ag", "Ag", "Ag", "Ag", "Ag", "Ag", "Ag", "Ag", "Ag", "Ag", "Ag", "Ag", "Ag", "Ag", "Ag", "Ag", "Ag", "Ag", "Ag", "Ag", "Ag", "Ag", "Ag", "Ag", "Ag", "Ag", "Ag", "Ag", "Ag"], "positions_angstrom": [[-2.054, -4.359, 5.5], [-6.166, -4.359, 5.5], [-2.054, -1.45, 5.5], [-6.166, -1.45, 5.5], [-2.054, -7.267, 5.5], [-6.166, 1.458, 5.5], [-8.225, -2.909, 5.63], [-4.112, -5.818, 5.63], [-8.225, -0.001, 5.63], [-4.112, -2.909, 5.63], [-8.225, 2.907, 5.63], [-4.112, -0.001, 5.63], [0.0, -4.362, 7.602], [-4.113, -4.362, 7.602], [0.0, -1.454, 7.602], [-4.113, -1.454, 7.602], [0.0, -7.27, 7.602], [-4.113, 1.454, 7.602], [-2.056, -5.816, 7.602], [-6.169, -5.816, 7.602], [-2.056, -2.908, 7.602], [-6.169, -2.908, 7.602], [-2.056, 0.0, 7.602], [-6.169, 0.0, 7.602], [-2.058, -4.374, 9.674], [-6.172, -4.348, 9.67], [-2.059, -1.47, 9.666], [-6.169, -1.428, 9.664], [-2.052, -7.282, 9.668], [-6.163, 1.471, 9.675], [-0.005, -5.814, 9.597], [-4.111, -5.814, 9.634], [-0.0, -2.902, 9.607], [-4.114, -2.903, 9.633], [0.006, -0.0, 9.606], [-4.112, 0.001, 9.634], [-8.228, -1.432, 11.668], [-4.132, -4.342, 11.707], [-8.222, 1.457, 11.697], [-4.124, -1.448, 11.771], [-8.225, -4.381, 11.694], [-4.081, -7.285, 11.72], [-2.031, -5.855, 11.634], [-6.177, -5.779, 11.642], [-2.04, -2.937, 11.64], [-6.206, -2.856, 11.615], [-2.03, -0.043, 11.627], [-6.187, 0.041, 11.64], [-5.758, -4.033, 14.056], [-5.617, -1.16, 14.127], [-5.097, -6.966, 14.089], [-2.967, -4.651, 14.019], [-2.763, -1.729, 14.11], [-2.28, -7.622, 14.153], [-0.153, -5.745, 13.894], [-8.319, -0.01, 13.981], [-7.885, -5.929, 14.004], [-8.394, -4.307, 16.291], [-7.259, -1.833, 16.271], [-6.693, 0.833, 16.194], [-5.654, -5.352, 16.373], [-4.464, -2.808, 16.221], [-3.921, -0.07, 16.218], [-2.922, -6.188, 16.355], [-1.706, -3.696, 16.241], [-1.139, -1.027, 16.256], [-6.514, -3.521, 18.399], [-5.6, -0.936, 18.399], [-4.686, -7.075, 18.399], [-3.772, -4.49, 18.399], [-2.858, -1.905, 18.399], [-1.944, -8.044, 18.399], [-1.03, -5.46, 18.399], [-8.342, 0.034, 18.399], [-7.428, -6.106, 18.399], [-8.342, -4.329, 20.437], [-7.428, -1.744, 20.437], [-6.514, 0.841, 20.437], [-5.6, -5.298, 20.437], [-4.686, -2.713, 20.437], [-3.772, -0.128, 20.437], [-2.858, -6.267, 20.437], [-1.944, -3.682, 20.437], [-1.03, -1.097, 20.437]]}, "notes_on_the_results": {"warnings": ["The first layer's atoms have moved sideways against one another by 0.6 Å in rms, so that layer has turned or rearranged under the rest of the film, and the results are for that structure. In PET-MAD this placing takes 1.94 J/m² to part, against a median of 1.94 for all 16."]}, "run_times": ["search of a film's placings with PET-MAD (84 atoms): 73 s on 16 vCPUs (AMD EPYC).", "r²SCAN+rVV10 relaxation of a slab, 5 runs (36 to 84 atoms): 36 to 327 s each on 16 vCPUs (AMD EPYC, Intel Xeon)."]}